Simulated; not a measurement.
{"formula": "Ca3Rh3Zn", "space_group": "Cmcm", "property": "relaxed structure and formation energy", "method": {"name": "r²SCAN", "program": "dft", "known_error": "On alloys and other crystals with few anions or none in our tests, it missed measured formation enthalpies by 0.05 eV per atom and volumes by 1.5% on average. Its competing phases and elements may have used any of our builds. Put on one zero, their energies agreed within 0.13 meV per atom in nine of ten, but about one magnetic run in fifty ended in another state."}, "notes": ["A learned potential took the relaxation's first steps, and DFT finished it. No distortion of lower symmetry was looked for, except any that an order of spins or orbitals brings, so the crystal may be unstable against one.", "The hull is built from a list of measured and predicted phases of these elements, in the same method. Most of those were relaxed by a learned potential and then loosely by DFT, which in a few left the potential's cell as it was.", "In our tests the cohesive energies of 22 transition metals missed by 0.4 eV per atom on average, and a compound carries its elements' errors in proportion.", "The states at the Fermi level are averaged over about 0.1 eV.", "A label such as Ca1 counts that element's sites, in the structure's order.", "The formation energy is relative to fcc Ca, fcc Rh and hcp Zn.", "Our list of phases has no other structure of this formula, so none was compared."], "structure": {"cell": {"a": 4.197, "b": 10.405, "c": 13.405}, "sites": [["Ca", "4c", 0, 0.0039, 0.25], ["Ca", "8f", 0, 0.2867, 0.1061], ["Rh", "4c", 0, 0.7032, 0.25], ["Rh", "8f", 0, 0.4267, 0.5885], ["Zn", "4a", 0, 0, 0]], "relaxed_in": "r²SCAN", "before_relaxation": {"source": "a calculated one from the Alexandria database", "space_group": "Cmcm", "cell": {"a": 4.225, "b": 10.467, "c": 13.518}, "sites": [["Ca", "4c", 0, 0.0065, 0.25], ["Ca", "8f", 0, 0.2884, 0.1061], ["Rh", "4c", 0, 0.7099, 0.25], ["Rh", "8f", 0, 0.4252, 0.5888], ["Zn", "4a", 0, 0, 0]]}}, "values": {"formation_energy_eV_per_atom": -0.464, "energy_above_hull_meV_per_atom": 1, "cohesive_energy_eV_per_atom": 3.9, "band_gap_eV": 0.0, "states_at_fermi_level_per_eV_per_atom": 0.38, "unenhanced_sommerfeld_coefficient_mJ_per_K2_per_mol_of_atoms": 0.89, "density_g_per_cm3": 5.61, "volume_Å3_per_atom": 20.91, "magnetic_order": "none", "dimensions_of_bonding": 3, "is_polar": false, "nearest_neighbours_Å": {"Rh–Zn": 2.53, "Rh–Rh": 2.55, "Ca–Rh": 2.95}, "neighbours": {"Ca1": "7 Rh (2 at 2.95, 4 at 3.10 and 1 at 3.13 Å), 2 Zn at 3.35 Å and 6 Ca (2 at 3.52 and 4 at 3.64 Å)", "Ca2": "6 Rh (2 at 2.98, 2 at 2.99 and 2 at 3.06 Å), 3 Zn (1 at 3.31 and 2 at 3.37 Å) and 5 Ca (1 at 3.52, 2 at 3.62 and 2 at 3.64 Å)", "Rh1": "2 Rh at 2.55 Å (116° apart) and 7 Ca (2 at 2.95, 4 at 2.98 and 1 at 3.13 Å)", "Rh2": "2 Zn at 2.53 Å, 2 Rh at 2.55 and 2.82 Å and 6 Ca (2 at 2.99, 2 at 3.06 and 2 at 3.10 Å)", "Zn": "4 Rh at 2.53 Å and 8 Ca (2 at 3.31, 2 at 3.35 and 4 at 3.37 Å) [distorted icosahedron]"}, "lowest_mixture_of_other_formulas": [{"formula": "Ca2Rh3Zn", "space_group": "R-3m", "share_of_atoms": 0.514, "formation_energy_eV_per_atom": -0.503, "structure_is_from": "Alexandria"}, {"formula": "Ca2Rh2Zn", "space_group": "Immm", "share_of_atoms": 0.286, "formation_energy_eV_per_atom": -0.49, "structure_is_from": "OQMD"}, {"formula": "Ca5Rh2", "space_group": "C2/c", "share_of_atoms": 0.2, "formation_energy_eV_per_atom": -0.333, "structure_is_from": "Alexandria"}], "energy_above_that_mixture_meV_per_atom": 1}, "notes_on_the_results": {"notes": ["The relaxed crystal is itself among the listed phases, one from Alexandria.", "No lower state came from starting with parallel or opposed spins."]}, "run_times": {"relaxation_and_ground_state": ["The learned potential PET-MAD, first guess at the structure, which DFT may not use (14 atoms): 27 s on 4 vCPUs (AMD EPYC).", "r²SCAN single point, 10 runs: from 7 s (14 atoms, 120 k-points, light settings) to 1.8 min (28 atoms, 60 k-points, spin-polarised, light settings) on 4 vCPUs, summing to 7.9 min.", "r²SCAN single point (14 atoms, 120 k-points, spin-polarised, light settings): 13 s on 16 vCPUs (AMD EPYC).", "r²SCAN relaxation (14 atoms, 180 k-points, 6 steps): 46 s on 4 vCPUs (Intel Xeon 6975P-C).", "r²SCAN single point with band energies (14 atoms, 160 k-points, bands at 147 k-points): 73 s on 4 vCPUs (AMD EPYC).", "Together these used 45 vCPU-minutes."]}}